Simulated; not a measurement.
{"formula": "ScBr3", "space_group": "R-3", "property": "infrared spectrum", "method": {"name": "r²SCAN+rVV10, from the harmonic vibrations at Γ and the Born charges, with the response to a field in r²SCAN", "program": "dft", "known_error": "In our tests of r²SCAN on 200 measured infrared and Raman lines of 41 crystals, half of the frequencies were within 1.6% and nine in ten within 7%, soft ones worst, but no intensity was compared with a measurement."}, "notes": ["By symmetry, the optical modes are 4Ag + 4Eg, seen in Raman spectra alone; and 3Au + 3Eu, seen in infrared spectra alone.", "Only a few kinds of bond are examined in naming a mode's motion, so it may also stretch others.", "The lines are at their harmonic, transverse frequencies. Stability away from Γ wasn't calculated. Intensities are areas, averaged over directions and for a mole of the formula as it's written. A relative one has the largest as 100, and is null where symmetry forbids the line. Brackets give the direction of the field that is absorbed. Only the main shares of the kinetic energy are given.", "The remaining notes are on the crystal's structure and ground state.", "The gap of a halide in r²SCAN+rVV10 is typically 25 to 35% too narrow, by our tests."], "structure": {"cell": {"a": 6.655, "c": 18.726}, "sites": [["Sc", "6c", 0, 0, 0.1664], ["Br", "18f", 0.0007, 0.3504, 0.4187]], "relaxed_in": "r²SCAN+rVV10", "starting_structure": "a calculated one from the Materials Cloud three-dimensional crystals database, as copied in the data set Massive Atomic Diversity"}, "values": {"infrared_active_lines": 6, "strongest_line_cm-1": 214, "its_intensity_km_per_mol": 760, "total_intensity_km_per_mol": 983, "highest_polar_longitudinal_frequency_cm-1": 325, "lines": [{"frequency_cm-1": 58, "symmetry": "Eg", "relative_intensity": null, "raman_active": true, "kinetic_energy": "Br 100%"}, {"frequency_cm-1": 68, "symmetry": "Au (∥ c)", "relative_intensity": 0, "raman_active": false, "kinetic_energy": "Br 97%"}, {"frequency_cm-1": 81, "symmetry": "Ag", "relative_intensity": null, "raman_active": true, "kinetic_energy": "Br 99%"}, {"frequency_cm-1": 88, "symmetry": "Ag", "relative_intensity": null, "raman_active": true, "kinetic_energy": "Br 62%, Sc 38%"}, {"frequency_cm-1": 92, "symmetry": "Eu (⊥ c)", "relative_intensity": 3, "raman_active": false, "kinetic_energy": "Br 91%"}, {"frequency_cm-1": 123, "symmetry": "Eg", "relative_intensity": null, "raman_active": true, "kinetic_energy": "Br 87%"}, {"frequency_cm-1": 129, "symmetry": "Eg", "relative_intensity": null, "raman_active": true, "kinetic_energy": "Br 96%"}, {"frequency_cm-1": 138, "symmetry": "Eu (⊥ c)", "relative_intensity": 8, "raman_active": false, "kinetic_energy": "Br 98%"}, {"frequency_cm-1": 171, "symmetry": "Ag", "relative_intensity": null, "raman_active": true, "kinetic_energy": "Br 100%"}, {"frequency_cm-1": 173, "symmetry": "Au (∥ c)", "relative_intensity": 0, "raman_active": false, "kinetic_energy": "Br 100%"}, {"frequency_cm-1": 191, "symmetry": "Ag", "relative_intensity": null, "raman_active": true, "kinetic_energy": "Sc 61%, Br 39%", "motion": "stretches Sc–Br"}, {"frequency_cm-1": 214, "symmetry": "Eu (⊥ c)", "relative_intensity": 100, "raman_active": false, "kinetic_energy": "Sc 73%, Br 27%", "motion": "stretches Sc–Br"}, {"frequency_cm-1": 265, "symmetry": "Eg", "relative_intensity": null, "raman_active": true, "kinetic_energy": "Sc 83%, Br 17%", "motion": "stretches Sc–Br"}, {"frequency_cm-1": 298, "symmetry": "Au (∥ c)", "relative_intensity": 18, "raman_active": false, "kinetic_energy": "Sc 81%, Br 19%", "motion": "stretches Sc–Br"}]}, "ground_state": {"method": "r²SCAN+rVV10", "program": "dft", "energy_above_hull_meV_per_atom": 0, "magnetic_order": "none"}, "notes_on_the_results": {"notes": ["The Born charges, as means over directions and each element's atoms, are 3.41 for Sc and −1.14 for Br. A line's dipole needn't follow from the mean Born charges, since their principal values run from 2.29 to 3.97 for Sc and from −1.97 to −0.40 for Br."]}, "run_times": {"this_property": ["r²SCAN+rVV10 finite-difference Γ-point phonons with their ground state (8 atoms, 50 k-points): 20 s on 16 vCPUs (AMD EPYC).", "r²SCAN DFPT permittivity and Born charges with their ground state (8 atoms, 50 k-points, further k-points of its own for the field's response): 11 s on 16 vCPUs (AMD EPYC).", "Together these used 8.3 vCPU-minutes."]}}